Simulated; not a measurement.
{"material": "amorphous W₇₇Zr₁₃B₁₀", "nominal_atomic_percent": {"B": 10.0, "W": 77.0, "Zr": 13.0}, "how_its_cells_were_made": "The learned potential PET-MAD-S 1.6 cooled 6 melts of about 100 atoms (starting temperature 4500 K) at 120 K/ps, with its pressure corrected to DFT's, to 45% of their starting temperature, and then to 300 K in a few ps. VASP, in r²SCAN at one k-point, without spin, then relaxed each glass's atoms and volume at 0 K. So fast a quench leaves more disorder than a real glass has, and the composition may really crystallise or unmix.", "cells": 6, "density": {"method": "The volume that VASP's r²SCAN gave after the learned potential's quench.", "known_error": "Against 31 measured amorphous metals it was 3% high on average, and its root-mean-square error in a change was 9%.", "g_per_cm3": 15.7}, "resistivity": {"method": "Calculated by the Kubo–Greenwood formula, in r²SCAN without spin, by our plane-wave PAW DFT code, at 500 eV on a shifted 3×3×3 mesh. The formula's delta function is broadened to a half-width of 0.1 eV at 1/e of its height. The cells' conductivities are averaged over the axes and then over the cells. The structure is VASP's relaxed one, with no thermal motion, so the temperature enters only by the Fermi function. Spin–orbit coupling, localisation beyond the cell, and a real sample's impurities, voids and surfaces are left out.", "known_error": "It narrowly missed our bar on 93 measured amorphous metals with under 40% of Mn, Fe and Co. It was about 10% low on average, and the root-mean-square error of the logarithm was 26% (32% among films), against 53% for one constant. By a split made afterwards, the 71 that are based on transition metals give 21% against 28%, with 83% of clearly different pairs in the right order, where our bar is 85%. All ten that measure over 300 µΩ cm came out at 0.4 to 0.7 of that. Only one of the 93 held nitrogen, and none was a boride or phosphide of an early transition metal.", "numerical_tests": "In tests on other cells, a 4×4×4 mesh moved seven resistivities by −2 to +7%. In PBEsol, 200 atoms moved three glasses' by about 1%, and raised a better conductor's by 19%. Our own sum on VASP's matrix elements agreed within 3% in three cells, in r²SCAN and PBEsol.", "cautions": ["Some of these results are doubtful; see the notes after them."], "at_300_k_microohm_cm": 156.0, "its_standard_error_over_the_cells": 2.0, "by_cell_microohm_cm": {"1": 155.0, "2": 151.0, "3": 154.0, "4": 156.0, "5": 158.0, "6": 164.0}, "at_other_broadenings_microohm_cm": {"0.05 eV": 162.0, "0.2 eV": 151.0, "0.4 eV": 144.0}, "notes_on_the_results": {"cautions": ["In cells 1 and 4, the program found no broadening at which the conductivity is level at 300 K.", "Among the checked alloys that were calculated at 100 to 200 µΩ cm, one constant did as well as this method (22%), so a small difference from another such alloy may not be real."]}}, "thermal_conductivity": {"method": "The electrons' part is from the same Kubo–Greenwood sums, in r²SCAN without spin, by our plane-wave PAW DFT code. The vibrations' part is by the harmonic theory of Allen and Feldman, in r²SCAN without spin, by our plane-wave PAW DFT code. That relaxed the atoms of cells 1 and 2 again, and found the force constants by perturbation theory, at 500 eV and Γ with the levels smeared by 0.2 eV. They were interpolated to 4×4×4 wavevectors, and the theory's delta function was given a standard deviation of 0.48 meV. The structure is frozen at every temperature. Anharmonicity and the long free paths of sound waves are left out.", "known_error": "It failed our check on 17 totals from laboratories, with a root-mean-square error of the logarithm of 44%, against 42% for a guess from one resistivity for all. Without one paper's three Fe–Sn films, whose values are indirect, those are 27 and 39%. By a split made afterwards, the seven non-magnetic ones, all bulk glasses of Zr or Pd, give 9 and 15%, but are too few to judge by. The electrons' part has the resistivity's error. In five non-magnetic glasses the vibrations' part was 0.4 to 0.8 of what the measured total leaves after the Wiedemann–Franz law. Only room temperature was compared.", "cautions": ["Some of these results are doubtful; see the notes after them."], "total_at_300_k_w_per_m_k": 5.25, "electrons_part_at_300_k_w_per_m_k": 4.71, "their_lorenz_number_v2_per_k2": 2.45e-08, "vibrations_part_at_300_k_w_per_m_k": 0.54, "total_by_temperature_w_per_m_k": {"100 K": 2.01, "150 K": 2.85, "200 K": 3.65, "250 K": 4.45, "300 K": 5.25, "400 K": 6.89, "500 K": 8.54, "600 K": 10.2}, "notes_on_the_results": {"cautions": ["In cell 1, some interpolated modes away from Γ are imaginary, and are left out."]}}, "thermopower": {"method": "The same Kubo–Greenwood sums, in r²SCAN without spin, by our plane-wave PAW DFT code.", "known_error": "It isn't converged in the mesh or the broadening, and halving or doubling that flipped its sign in about a third of 270 alloys. In three papers' nine glasses, eight of them based on Ca or Ga, its sign was right, and its root-mean-square error was 4 µV/K, against 6 for guessing zero. It didn't follow their changes with composition.", "at_300_k_microvolt_per_k": 1.4, "its_standard_error_over_the_cells": 1.0, "at_other_broadenings_microvolt_per_k": {"0.05 eV": -1.0, "0.2 eV": 1.2}}, "density_of_states": {"method": "Our sums over the same levels, in r²SCAN without spin, by our plane-wave PAW DFT code, each broadened by exp(−x²/s²) with s = 0.15 eV, and counting both spins.", "known_error": "It wasn't checked against measurements. A measured Sommerfeld coefficient is larger than the bare one, by the electrons' coupling to vibrations and spins.", "at_the_fermi_level_per_ev_and_atom": 0.64, "bare_sommerfeld_coefficient_mj_per_k2_and_mole_of_atoms": 1.5, "by_depth_below_the_fermi_level_per_ev_and_atom": {"0.5 eV": 0.77, "1 eV": 0.89, "1.5 eV": 1.0, "2 eV": 1.08, "2.5 eV": 1.11, "3 eV": 1.08, "3.5 eV": 0.93, "4 eV": 0.74, "4.5 eV": 0.66, "5 eV": 0.62, "5.5 eV": 0.51, "6 eV": 0.32, "6.5 eV": 0.22, "7 eV": 0.14, "7.5 eV": 0.08, "8 eV": 0.06}}, "thermodynamics": {"method": "Our harmonic sums over the modes of cells 1 and 2, in r²SCAN without spin, by our plane-wave PAW DFT code, at constant volume and with no part for electrons or spins.", "known_error": "They weren't checked against measurements. They leave out anharmonicity, expansion, the glass transition and the configurational entropy.", "heat_capacity_j_per_g_k": {"100 K": 0.105, "150 K": 0.127, "200 K": 0.138, "250 K": 0.145, "300 K": 0.149, "400 K": 0.154, "500 K": 0.156, "600 K": 0.158}, "vibrational_entropy_at_300_k_j_per_k_and_mole_of_atoms": 34.9, "zero_point_energy_mev_per_atom": 33.0}, "run_times": ["r²SCAN ground state and Kubo–Greenwood sums in our DFT code, 6 runs (100 atoms): 279 to 405 s each on 16 vCPUs (AMD EPYC, Intel Xeon).", "r²SCAN relaxation, perturbation theory and Allen–Feldman sums in our DFT code, 2 runs (100 atoms): 674 to 854 s each on 16 vCPUs (AMD EPYC)."]}